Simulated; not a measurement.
{"formula": "SrPb2MnCl8", "space_group": "P2/m", "property": "orbital make-up of the electronic states", "method": {"name": "r²SCAN+U+rVV10 (U = 1.7 eV on Mn), with Löwdin's projections of the states", "program": "our DFT code", "known_error": "In our tests on eleven compounds of Cr to Ni, VASP's U, which acts on other orbitals than our DFT code's, gave the d states 1 to 9 points more of the valence edge, in one made the lowest empty state another band's, and moved the d states' centre up by up to 0.4 eV and the anion's p down by up to 0.6 in the five where those were compared, while another choice of orbitals often changes a share by 10 to 60% of itself."}, "notes": ["Our DFT code projects the states on free atoms' orbitals, made orthogonal by Löwdin's method, and our own script averages over energy, so counts and shares are approximate.", "A shell's centre is the mean energy of the middle 80% of its filled states, over all its element's atoms, and its marks are the means around their 10% and 90% points. Its count includes its share of the bonds, so a formally empty shell has one too.", "Energies are from the valence-band top, and states are counted down to −12 eV, or −17 for Pb 6s, Pb 6p and Cl 3p. A shell may have gaps between its marks, so its centre is a mean and needn't be a level. Weight in a distant band can pull a mark far out, and the centre too.", "The U lowers the filled states of the shell that it acts on and raises the empty ones, so these figures depend on its size.", "The shares of the highest filled and the lowest empty state are means over any states that are degenerate with them. Those within 0.3 eV can differ, since a flatter band nearby can outweigh that state.", "The rest of the states lies in shells that aren't named, such as most elements' outer s, or in no orbital, as between the atoms. Most metals' empty p shells aren't projected on, so their neighbours' counts and shares take in part of that weight.", "The empty d shell of Sr is projected on for the shares, and not for the counts.", "The d shell of Sr is wide enough to take in part of the neighbours' states, so its weight in the filled states can be too high.", "These states are calculated without spin–orbit coupling, which would split Pb 6p.", "The remaining notes are on the crystal's structure and ground state.", "In our tests on five chlorides and bromides, the gap in r²SCAN with a U was up to 1.5 eV too narrow.", "With spin–orbit coupling a gap in r²SCAN+U+rVV10 is usually too narrow, so it needn't be nearer the real one than the gap without.", "r²SCAN+U+rVV10 can choose the wrong magnetic order, or give one to a crystal that really has none."], "structure": {"cell": {"a": 6.33, "b": 8.414, "c": 6.538, "beta": 90.2}, "sites": [["Sr", "1a", 0, 0, 0], ["Pb", "2l", 0.5, 0.264, 0.5], ["Mn", "1b", 0, 0.5, 0], ["Cl", "2m", 0.2524, 0, 0.639], ["Cl", "2n", 0.223, 0.5, 0.6757], ["Cl", "4o", 0.2338, 0.2764, 0.1404]], "relaxed_in": "r²SCAN+U+rVV10 (U = 1.7 eV on Mn)", "starting_structure": "a calculated one from the Alexandria database"}, "values": {"filled_shells": {"Pb 6s": {"electrons_per_atom": 2.0, "centre_eV": -6.07, "lower_mark_eV": -7.8, "upper_mark_eV": -0.6}, "Pb 6p": {"electrons_per_atom": 1.2, "centre_eV": null, "lower_mark_eV": null, "upper_mark_eV": -2.0}, "Mn 3d": {"electrons_per_atom": 5.2, "centre_eV": -2.78, "lower_mark_eV": -3.9, "upper_mark_eV": -0.7}, "Cl 3p": {"electrons_per_atom": 5.6, "centre_eV": -2.08, "lower_mark_eV": -3.5, "upper_mark_eV": -0.9}}, "shares_within_0.3_eV_of_the_valence_band_top_percent": {"Cl 3p": 66, "Mn 3d": 20, "Pb 6s": 10, "Pb 6p": 1, "the rest": 2}, "shares_within_0.3_eV_of_the_conduction_band_bottom_percent": {"Pb 6p": 62, "Cl 3p": 9, "Mn 3d": 8, "Sr 4d": 2, "the rest": 19}, "shares_of_the_highest_filled_state_percent": {"Cl 3p": 65, "Mn 3d": 20, "Pb 6s": 12, "Pb 6p": 1, "Sr 4d": 1, "the rest": 1}, "shares_of_the_lowest_empty_state_percent": {"Pb 6p": 74, "Cl 3p": 5, "Mn 3d": 3, "Sr 4d": 1, "the rest": 17}}, "ground_state": {"method": "r²SCAN+U+rVV10", "program": "our DFT code", "energy_above_hull_meV_per_atom": 73, "magnetic_order": "antiferromagnetic"}, "notes_on_the_results": {"notes": ["Part of Pb 6p lies far down, among the s bands, which pull its lower mark down to −14.3 eV, and can pull its centre too, which comes out at −4.81 eV, so neither is given as a value."]}, "run_times": {"this_property": ["Our DFT code, r²SCAN+U+rVV10 single point with density of states, 2 runs (24 atoms, 36 k-points, 324-point k-mesh for the density of states, spin-polarised): 2.6 to 3.6 min each on 16 vCPUs (Intel Xeon).", "Of these, the runs added for the analysis of the shells (methods run: r²SCAN+U+rVV10) used 57 vCPU-minutes.", "Of these, the runs added for the analysis of the band edges (methods run: r²SCAN+U+rVV10) used 42 vCPU-minutes.", "A calculation may also rest on runs that weren't added for it."]}}